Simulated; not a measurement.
{"formula": "SrTiN2", "space_group": "P4/nmm", "property": "electric field gradients and quadrupole couplings", "method": {"name": "r²SCAN", "program": "dft", "known_error": "In our tests on 74 crystals, 83 quadrupole couplings of various elements lay typically 10% from the measured ones, and within 25% four times in five, though small ones can be far off."}, "notes": ["The gradients are for atoms at rest. Vzz is the tensor's principal value of largest size. A coupling is the size of eQVzz/h, for the isotope's tabulated quadrupole moment Q (Stone, IAEA, INDC(NDS)-0833, 2021). A site's number counts its element's sites in the structure's order.", "The remaining notes are on the crystal's structure and ground state.", "The gap in r²SCAN is typically 20 to 30% too narrow, by our tests."], "values": {"sites": {"Sr": {"Vzz_1e21_V_per_m2": 4.7, "asymmetry": 0.0, "isotope": "87Sr", "quadrupole_coupling_size_MHz": 34.7, "highest_NQR_line_MHz": 5.78}, "Ti": {"Vzz_1e21_V_per_m2": 0.61, "asymmetry": 0.0, "isotope": "49Ti", "quadrupole_coupling_size_MHz": 3.66, "highest_NQR_line_MHz": 0.784}, "N1": {"Vzz_1e21_V_per_m2": 0.77, "asymmetry": 0.0, "Vzz_axis": "along c", "isotope": "14N", "quadrupole_coupling_size_MHz": 0.383, "highest_NQR_line_MHz": 0.287}, "N2": {"Vzz_1e21_V_per_m2": -1.88, "asymmetry": 0.0, "Vzz_axis": "along c (towards a neighbouring Ti)", "isotope": "14N", "quadrupole_coupling_size_MHz": 0.927, "highest_NQR_line_MHz": 0.695}}}, "structure": {"origin_choice": 2, "cell": {"a": 3.879, "c": 7.706}, "sites": [["Sr", "2c", 0.25, 0.25, 0.3382], ["Ti", "2c", 0.25, 0.25, 0.9132], ["N", "2a", 0.75, 0.25, 0], ["N", "2c", 0.25, 0.25, 0.6765]], "relaxed_in": "r²SCAN", "starting_structure": "a calculated one from the Materials Project"}, "ground_state": {"method": "r²SCAN", "program": "dft", "energy_above_hull_meV_per_atom": 0, "magnetic_order": "none"}, "notes_on_the_results": {"notes": ["By Löwdin's projections, N1's p orbital along the axis of Vzz holds 1.45 electrons, and the two across it 1.41 each on average; N2's p orbital along the axis of Vzz holds 1.37 electrons, and the two across it 1.40 each on average. These counts move charge from anions to cations, so they compare only between sites with like neighbours, and to about 0.03 electron. So small an imbalance says little about the gradient."]}, "run_times": {"this_property": ["r²SCAN single point with electric field gradients (8 atoms, 384 k-points): 7 s on 4 vCPUs (Intel Xeon).", "r²SCAN single point (8 atoms, 384 k-points): 9 s on 4 vCPUs (Intel Xeon).", "Together these used 64 vCPU-seconds."]}}